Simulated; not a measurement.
{"material": "NbCr₂ on c-BN(001)", "family": "contacts to nitride semiconductors", "design": {"semiconductor": "c-BN", "face": "(001)", "contact": "NbCr2"}, "name": "NbCr₂ on c-BN(001)", "semiconductor": "c-BN", "semiconductor_face": "(001)", "contact": "NbCr2", "contact_structure": "relaxed from COD 1524739", "contact_space_group": "Fd-3m", "spin": "none, so any magnetic order is left out", "terminating_element": null, "segregated_element": null, "method": "Periodic cells of alternating semiconductor and contact, each with two interfaces and its own orientation of the contact, which takes the strain. The learned potential PET-MAD chose each cell's endings and arrangement. Our DFT code then relaxed all but the semiconductor's middle in r²SCAN (PAW, 480 eV). A barrier joins r²SCAN's Fermi level to the bulk's HSE06 band edges through the electrostatic potential in that middle, with spin–orbit coupling in the valence edge. It and the interface energy are means of the cell's two interfaces. The interface energy is against the bulk semiconductor and the strained contact, whose strain energy is the learned potential's, at the chemical potentials given, which are in the middle of any range that is left free, and against the pure element for any added atoms. That with no reservoir has each cell at the potentials that favour it least, of those that the two crystals allow. A relaxation has settled once its forces are under 0.12 eV/Å and the next step promises under 0.03 eV, or once they are under 0.35 eV/Å and two steps have gained under 0.03 eV.", "check_against_measurements": {"summary": "This method failed its comparison with measurements on such contacts. Against published electron barriers of 13 contacts on GaN and AlN, it was 1.16 eV off (root mean square), though studies of n-type and p-type layers differ by more than that among themselves. Within one study, the difference between two contacts was 1.00 eV off, which is worse than the 0.42 eV of predicting none. AlGaN₂, BN, most compounds and interface energies are unchecked. That comparison came before the search was made to favour stoichiometric faces, and a rerun of most of its cases was still worse than predicting none. The calculated gaps of GaN and AlN are 3.15 and 5.61 eV, against a measured 3.43 (Liu et al., MRS Proceedings) and 6.02 (Physical Review B 82, 075208, 2010). So these values are this method's, and aren't known to be a real contact's.", "properties": {}}, "notes": ["every interface is clean and at 0 K; the search lets the outer 3 to 4 Å of each crystal mix, which for a reactive metal can take up most or all of the contact, as that may be only 11 Å thick", "the search is short and can miss the lowest arrangement, and the barriers have no image lowering or band bending", "the k-mesh is shifted to leave out the zone's centre, so states at a band's very edge aren't sampled; a negative barrier means that the Fermi level lies in the band, and its size is rough", "VASP supplied the band edges' small steps from the k-mesh to the true extrema, and the spin–orbit shift", "in choosing the cells, any more or less N than a stoichiometric face has was priced at whichever end of the semiconductor's range of chemical potentials favours it least"], "electron_barrier_eV": 3.52, "hole_barrier_eV": 2.26, "hse06_band_gap_eV": 5.78, "interface_energy_J_per_m2": 3.45, "interface_energy_with_no_reservoir_J_per_m2": 3.59, "values_are": "means over the cells", "cells_without_a_result": 0, "barrier_standard_error_eV": 0.28, "barrier_standard_error_is": "from the difference between a cell's two interfaces", "chemical_potentials_against_the_elements_eV": {"B": -1.32, "N": -1.32, "Nb": -0.04, "Cr": -0.02}, "cells": [{"contact_face": "(100)", "contact_strains_percent": [4.5, 4.5], "area_angstrom2": 26.1, "formula": "B40Cr15N40Nb8", "electron_barrier_eV": 3.58, "hole_barrier_eV": 2.2, "interface_energy_J_per_m2": 3.52, "rough_electron_barriers_at_the_semiconductors_upper_and_lower_faces_from_the_field_in_its_middle_eV": [4.11, 3.05], "k_mesh": [6, 6, 1], "largest_force_eV_per_angstrom": 0.282, "relaxation_settled": true, "thickest_mixed_layer_angstrom": 0.0, "contact_atoms": 23, "contact_atoms_over_3.6_angstrom_from_the_semiconductors": 15, "structure_from_the_learned_potential": {"lattice_angstrom": [[5.11, 0.0, 0.0], [0.0, 5.11, 0.0], [1.235, -0.044, 30.979]], "species": ["Cr", "Cr", "Nb", "Cr", "Cr", "Nb", "B", "B", "N", "N", "N", "N", "B", "B", "B", "B", "N", "N", "N", "N", "B", "B", "B", "B", "N", "N", "N", "N", "B", "B", "B", "B", "N", "N", "N", "N", "B", "B", "B", "B", "N", "N", "N", "N", "B", "B", "B", "B", "N", "N", "N", "N", "B", "B", "B", "B", "N", "N", "N", "N", "B", "B", "B", "B", "N", "N", "N", "N", "B", "B", "B", "B", "N", "N", "N", "N", "B", "B", "B", "B", "N", "N", "N", "N", "B", "B", "Cr", "Nb", "Cr", "Cr", "Nb", "Cr", "Cr", "Nb", "Cr", "Cr", "Nb", "Cr", "Cr", "Nb", "Cr", "Cr", "Nb"], "cartesian_positions_angstrom": [[1.286, 1.278, -11.736], [3.814, 1.278, -11.737], [-0.008, 3.832, -11.069], [2.547, 2.59, -9.993], [2.548, 5.069, -9.988], [-0.009, 1.276, -9.404], [1.004, 3.828, -8.936], [4.09, 3.828, -8.933], [3.84, 2.579, -8.122], [1.256, 2.579, -8.125], [3.842, 5.076, -8.122], [1.254, 5.077, -8.124], [2.548, 2.537, -7.245], [2.548, 0.007, -7.243], [-0.005, 2.548, -7.175], [-0.005, -0.002, -7.175], [2.552, 1.274, -6.327], [2.548, 3.825, -6.321], [5.103, 3.828, -6.294], [5.107, 1.271, -6.292], [3.815, 3.828, -5.403], [1.283, 3.828, -5.404], [3.822, 1.273, -5.401], [1.283, 1.274, -5.402], [3.826, 5.105, -4.511], [1.28, 2.55, -4.509], [3.825, 2.549, -4.511], [1.278, 5.105, -4.511], [2.555, 2.554, -3.604], [2.553, 0.001, -3.606], [5.107, 2.555, -3.608], [5.107, 0.001, -3.608], [2.555, 3.832, -2.71], [2.555, 1.278, -2.71], [5.11, 3.832, -2.71], [5.11, 1.278, -2.71], [3.832, 1.278, -1.807], [3.832, 3.832, -1.807], [1.278, 1.278, -1.807], [1.278, 3.832, -1.807], [3.832, 2.555, -0.903], [3.832, 5.11, -0.903], [1.278, 2.555, -0.903], [1.278, 5.11, -0.903], [0.0, 0.0, 0.0], [0.0, 2.555, 0.0], [2.555, 0.0, 0.0], [2.555, 2.555, 0.0], [0.0, 1.278, 0.903], [0.0, 3.832, 0.903], [2.555, 1.278, 0.903], [2.555, 3.832, 0.903], [1.278, 3.832, 1.807], [1.278, 1.278, 1.807], [3.832, 3.832, 1.807], [3.832, 1.278, 1.807], [1.278, 5.11, 2.71], [1.278, 2.555, 2.71], [3.832, 5.11, 2.71], [3.832, 2.555, 2.71], [2.559, 2.555, 3.61], [2.559, -0.002, 3.612], [-0.003, 2.562, 3.612], [-0.003, 0.005, 3.613], [2.559, 1.276, 4.506], [5.106, 1.283, 4.507], [2.557, 3.831, 4.508], [5.106, 3.839, 4.511], [1.28, 1.282, 5.405], [1.279, 3.839, 5.41], [3.832, 1.276, 5.417], [3.831, 3.838, 5.42], [1.277, 0.01, 6.295], [1.278, 2.556, 6.295], [3.83, 2.555, 6.313], [3.831, 5.115, 6.324], [5.106, 2.546, 7.209], [2.56, 2.548, 7.219], [0.014, 0.013, 7.223], [2.541, 0.01, 7.232], [0.065, 3.829, 8.081], [0.037, 1.284, 8.114], [2.507, 3.831, 8.112], [2.512, 1.285, 8.121], [1.269, 1.437, 8.975], [1.273, 3.66, 8.983], [3.878, 3.871, 9.509], [3.821, 1.241, 9.889], [1.23, 2.568, 10.86], [1.226, 5.078, 10.93], [3.777, 3.772, 11.858], [2.514, 1.232, 12.58], [5.064, 1.234, 12.585], [1.225, 3.796, 13.43], [3.784, 2.496, 14.251], [3.784, 5.073, 14.27], [1.23, 1.238, 15.084], [5.056, 3.79, 15.913], [2.511, 3.79, 15.913], [3.785, 1.236, 16.763], [1.231, 5.074, 17.543], [1.23, 2.508, 17.538], [3.784, 3.79, 18.433]]}, "structure_relaxed_in_r2scan": {"lattice_angstrom": [[5.11, 0.0, 0.0], [0.0, 5.11, 0.0], [1.265, -0.011, 30.818]], "species": ["Cr", "Cr", "Nb", "Cr", "Cr", "Nb", "B", "B", "N", "N", "N", "N", "B", "B", "B", "B", "N", "N", "N", "N", "B", "B", "B", "B", "N", "N", "N", "N", "B", "B", "B", "B", "N", "N", "N", "N", "B", "B", "B", "B", "N", "N", "N", "N", "B", "B", "B", "B", "N", "N", "N", "N", "B", "B", "B", "B", "N", "N", "N", "N", "B", "B", "B", "B", "N", "N", "N", "N", "B", "B", "B", "B", "N", "N", "N", "N", "B", "B", "B", "B", "N", "N", "N", "N", "B", "B", "Cr", "Nb", "Cr", "Cr", "Nb", "Cr", "Cr", "Nb", "Cr", "Cr", "Nb", "Cr", "Cr", "Nb", "Cr", "Cr", "Nb"], "cartesian_positions_angstrom": [[1.283, 1.282, -11.749], [3.832, 1.282, -11.751], [-0.001, 3.836, -11.058], [2.552, 2.57, -10.046], [2.553, 5.099, -10.04], [-0.003, 1.281, -9.434], [1.084, 3.834, -8.932], [4.024, 3.833, -8.932], [3.836, 2.591, -8.129], [1.271, 2.591, -8.13], [3.836, 5.077, -8.13], [1.272, 5.077, -8.132], [2.553, 2.547, -7.246], [2.554, 0.021, -7.246], [-0.001, 2.556, -7.192], [-0.0, 0.004, -7.194], [2.557, 1.284, -6.333], [2.556, 3.84, -6.326], [5.107, 3.836, -6.301], [5.109, 1.279, -6.31], [3.823, 3.834, -5.411], [1.286, 3.834, -5.415], [3.826, 1.279, -5.41], [1.285, 1.279, -5.413], [3.831, 5.112, -4.511], [1.278, 2.556, -4.515], [3.828, 2.556, -4.512], [1.281, 5.111, -4.515], [2.552, 2.554, -3.607], [2.555, 0.001, -3.607], [5.109, 2.554, -3.609], [5.112, 0.001, -3.608], [2.555, 3.832, -2.71], [2.555, 1.278, -2.71], [5.11, 3.832, -2.71], [5.11, 1.278, -2.71], [3.832, 1.278, -1.807], [3.832, 3.832, -1.807], [1.278, 1.278, -1.807], [1.278, 3.832, -1.807], [3.832, 2.555, -0.903], [3.832, 5.11, -0.903], [1.278, 2.555, -0.903], [1.278, 5.11, -0.903], [0.0, 0.0, 0.0], [0.0, 2.555, 0.0], [2.555, 0.0, 0.0], [2.555, 2.555, 0.0], [0.0, 1.278, 0.903], [0.0, 3.832, 0.903], [2.555, 1.278, 0.903], [2.555, 3.832, 0.903], [1.278, 3.832, 1.807], [1.278, 1.278, 1.807], [3.832, 3.832, 1.807], [3.832, 1.278, 1.807], [1.278, 5.11, 2.71], [1.278, 2.555, 2.71], [3.832, 5.11, 2.71], [3.832, 2.555, 2.71], [2.557, 2.564, 3.615], [2.556, 0.001, 3.614], [-0.002, 2.558, 3.615], [-0.001, -0.001, 3.615], [2.553, 1.281, 4.506], [5.109, 1.277, 4.509], [2.564, 3.839, 4.521], [5.108, 3.834, 4.518], [1.277, 1.282, 5.413], [1.28, 3.836, 5.42], [3.83, 1.277, 5.416], [3.837, 3.836, 5.436], [1.285, 0.009, 6.309], [1.28, 2.553, 6.308], [3.834, 2.548, 6.325], [3.839, 5.121, 6.337], [5.102, 2.537, 7.222], [2.566, 2.537, 7.222], [0.019, 0.015, 7.239], [2.549, 0.015, 7.24], [0.062, 3.824, 8.1], [0.039, 1.282, 8.136], [2.496, 3.824, 8.103], [2.515, 1.283, 8.138], [1.276, 1.441, 8.989], [1.278, 3.637, 8.965], [3.837, 3.915, 9.449], [3.832, 1.251, 9.905], [1.27, 2.643, 10.85], [1.269, 5.094, 10.964], [3.823, 3.803, 11.841], [2.557, 1.274, 12.534], [5.094, 1.275, 12.536], [1.267, 3.847, 13.388], [3.823, 2.543, 14.194], [3.823, 5.119, 14.217], [1.268, 1.283, 15.005], [5.1, 3.834, 15.82], [2.546, 3.834, 15.82], [3.824, 1.277, 16.645], [1.268, 5.114, 17.417], [1.267, 2.549, 17.406], [3.82, 3.826, 18.265]]}}, {"contact_face": "(311)", "contact_strains_percent": [4.5, -5.5], "area_angstrom2": 39.2, "formula": "B57Cr22N58Nb12", "electron_barrier_eV": 3.46, "hole_barrier_eV": 2.32, "interface_energy_J_per_m2": 3.37, "rough_electron_barriers_at_the_semiconductors_upper_and_lower_faces_from_the_field_in_its_middle_eV": [3.64, 3.28], "k_mesh": [6, 4, 1], "largest_force_eV_per_angstrom": 0.235, "relaxation_settled": true, "thickest_mixed_layer_angstrom": 0.9, "contact_atoms": 34, "contact_atoms_over_3.6_angstrom_from_the_semiconductors": 18, "structure_from_the_learned_potential": {"lattice_angstrom": [[-5.11, 0.0, 0.0], [-2.555, -7.665, 0.0], [-1.091, -3.024, 29.565]], "species": ["Cr", "Cr", "Cr", "Nb", "Cr", "Cr", "Nb", "Nb", "Cr", "Cr", "N", "N", "N", "N", "B", "B", "B", "B", "B", "B", "N", "N", "N", "N", "N", "N", "B", "B", "B", "B", "B", "B", "N", "N", "N", "N", "N", "N", "B", "B", "B", "B", "B", "B", "N", "N", "N", "N", "N", "N", "B", "B", "B", "B", "B", "B", "N", "N", "N", "N", "N", "N", "B", "B", "B", "B", "B", "B", "N", "N", "N", "N", "N", "N", "B", "B", "B", "B", "B", "B", "N", "N", "N", "N", "N", "N", "B", "B", "B", "B", "B", "B", "N", "N", "N", "N", "N", "N", "B", "B", "B", "B", "B", "B", "N", "N", "N", "N", "N", "N", "B", "B", "B", "B", "B", "B", "N", "N", "N", "N", "N", "N", "B", "B", "Nb", "Cr", "Nb", "Cr", "B", "Cr", "Nb", "Cr", "Cr", "Cr", "Nb", "Cr", "Nb", "Cr", "Cr", "Cr", "Nb", "Cr", "Nb", "Cr", "Cr", "Cr", "Nb", "Cr", "Nb"], "cartesian_positions_angstrom": [[-6.408, -5.734, -11.507], [-3.836, -5.732, -11.512], [-5.119, -1.809, -11.345], [-2.565, -3.282, -11.272], [-2.561, -7.595, -10.115], [-2.56, -5.046, -9.584], [-5.118, -3.864, -9.578], [-5.117, -6.613, -9.276], [-1.511, -1.849, -9.088], [-3.613, -1.856, -9.084], [-3.882, -5.107, -8.123], [-6.345, -5.085, -8.118], [-3.838, -0.179, -8.091], [-1.27, -0.166, -8.096], [-5.11, -0.035, -7.248], [-2.559, -5.107, -7.255], [-5.101, -2.528, -7.24], [-5.111, -5.085, -7.207], [-2.562, -2.514, -7.211], [-2.553, -0.057, -7.162], [-2.553, -3.797, -6.363], [-2.556, -6.395, -6.338], [-5.106, -3.798, -6.331], [-5.108, -1.304, -6.298], [-5.108, -6.4, -6.298], [-2.552, -1.297, -6.26], [-6.394, -6.394, -5.418], [-3.829, -3.812, -5.42], [-3.823, -6.394, -5.415], [-1.274, -3.814, -5.423], [-3.838, -1.289, -5.381], [-1.265, -1.29, -5.382], [-6.391, -5.107, -4.527], [-3.83, -5.104, -4.527], [-3.836, 0.002, -4.506], [-3.832, -2.559, -4.498], [-1.276, -2.559, -4.5], [-1.272, -0.003, -4.505], [-5.109, -5.106, -3.616], [-5.107, -2.562, -3.601], [-2.555, -5.106, -3.613], [-2.554, -2.56, -3.602], [-2.554, 0.003, -3.604], [0.003, 0.004, -3.602], [-5.11, -3.832, -2.71], [-5.11, -1.278, -2.71], [-2.555, -3.832, -2.71], [-2.555, -1.278, -2.71], [-5.11, -6.387, -2.71], [-2.555, -6.387, -2.71], [-3.832, -6.387, -1.807], [-3.832, -3.832, -1.807], [-6.387, -6.387, -1.807], [-1.278, -3.832, -1.807], [-1.278, -1.278, -1.807], [-3.832, -1.278, -1.807], [-3.832, -5.11, -0.903], [-3.832, -2.555, -0.903], [-6.387, -5.11, -0.903], [-1.278, -2.555, -0.903], [-1.278, 0.0, -0.903], [-3.832, 0.0, -0.903], [0.0, 0.0, 0.0], [-2.555, -5.11, 0.0], [-2.555, 0.0, 0.0], [-5.11, -5.11, 0.0], [-5.11, -2.555, 0.0], [-2.555, -2.555, 0.0], [-2.555, -6.387, 0.903], [-2.555, -3.832, 0.903], [-5.11, -6.387, 0.903], [-5.11, -3.832, 0.903], [-5.11, -1.278, 0.903], [-2.555, -1.278, 0.903], [-3.832, -1.278, 1.807], [-6.387, -6.387, 1.807], [-1.278, -1.278, 1.807], [-3.832, -6.387, 1.807], [-3.832, -3.832, 1.807], [-1.278, -3.832, 1.807], [-3.832, 0.0, 2.71], [-6.387, -5.11, 2.71], [-1.278, 0.0, 2.71], [-3.832, -5.11, 2.71], [-3.832, -2.555, 2.71], [-1.278, -2.555, 2.71], [-2.555, -2.553, 3.609], [-2.554, -0.002, 3.606], [-5.108, -2.55, 3.613], [0.001, -0.007, 3.607], [-2.553, -5.113, 3.61], [-5.111, -5.11, 3.61], [-5.103, -6.391, 4.5], [-2.552, -6.401, 4.5], [-5.112, -3.829, 4.513], [-2.548, -3.83, 4.511], [-2.55, -1.276, 4.506], [-5.108, -1.276, 4.518], [-6.381, -6.399, 5.391], [-3.828, -6.391, 5.392], [-3.828, -3.822, 5.409], [-1.276, -3.826, 5.419], [-3.822, -1.274, 5.42], [-1.279, -1.27, 5.416], [-6.39, -5.143, 6.295], [-3.824, -5.121, 6.282], [-3.838, -7.655, 6.311], [-3.83, -2.546, 6.322], [-6.378, -7.646, 6.324], [-1.286, -2.535, 6.316], [-5.092, -5.137, 7.175], [-2.559, -5.145, 7.202], [-2.562, -7.652, 7.212], [-2.56, -2.544, 7.222], [-5.116, -2.547, 7.24], [-5.099, -7.645, 7.258], [-5.122, -3.874, 8.014], [-2.498, -3.829, 8.086], [-5.109, -1.241, 8.091], [-2.55, -6.381, 8.164], [-5.088, -6.386, 8.174], [-2.631, -1.269, 8.183], [-6.325, -4.037, 8.834], [-3.953, -1.163, 9.001], [-3.82, -4.922, 9.481], [-6.36, -6.341, 9.606], [-1.181, -0.112, 9.618], [-2.483, -2.551, 9.824], [-4.563, -2.548, 10.36], [-6.204, -4.249, 10.892], [-3.688, -0.703, 11.444], [-1.074, -2.113, 11.74], [-2.435, -6.003, 11.834], [-4.939, -6.003, 11.845], [-3.611, -3.572, 12.183], [-1.125, -0.066, 12.79], [-6.19, -4.191, 13.7], [-4.932, -1.771, 13.927], [-2.379, -1.768, 13.927], [-3.648, -5.652, 13.949], [-6.218, -7.041, 14.16], [-3.65, -3.535, 15.017], [-1.106, -0.049, 15.732], [-2.365, -5.273, 16.026], [-4.939, -5.272, 16.021], [-3.66, -1.452, 16.064], [-1.1, -2.876, 16.376], [-6.21, -6.965, 17.067], [-3.655, -3.53, 17.884]]}, "structure_relaxed_in_r2scan": {"lattice_angstrom": [[-5.11, 0.0, 0.0], [-2.555, -7.665, 0.0], [-1.105, -2.948, 29.542]], "species": ["Cr", "Cr", "Cr", "Nb", "Cr", "Cr", "Nb", "Nb", "Cr", "Cr", "N", "N", "N", "N", "B", "B", "B", "B", "B", "B", "N", "N", "N", "N", "N", "N", "B", "B", "B", "B", "B", "B", "N", "N", "N", "N", "N", "N", "B", "B", "B", "B", "B", "B", "N", "N", "N", "N", "N", "N", "B", "B", "B", "B", "B", "B", "N", "N", "N", "N", "N", "N", "B", "B", "B", "B", "B", "B", "N", "N", "N", "N", "N", "N", "B", "B", "B", "B", "B", "B", "N", "N", "N", "N", "N", "N", "B", "B", "B", "B", "B", "B", "N", "N", "N", "N", "N", "N", "B", "B", "B", "B", "B", "B", "N", "N", "N", "N", "N", "N", "B", "B", "B", "B", "B", "B", "N", "N", "N", "N", "N", "N", "B", "B", "Nb", "Cr", "Nb", "Cr", "B", "Cr", "Nb", "Cr", "Cr", "Cr", "Nb", "Cr", "Nb", "Cr", "Cr", "Cr", "Nb", "Cr", "Nb", "Cr", "Cr", "Cr", "Nb", "Cr", "Nb"], "cartesian_positions_angstrom": [[-6.404, -5.706, -11.475], [-3.855, -5.703, -11.474], [-5.123, -1.833, -11.374], [-2.586, -3.216, -11.245], [-2.555, -7.564, -10.295], [-2.57, -5.0, -9.62], [-5.168, -3.844, -9.573], [-5.116, -6.624, -9.223], [-1.488, -1.718, -9.21], [-3.632, -1.817, -9.084], [-3.883, -5.106, -8.148], [-6.355, -5.102, -8.138], [-3.836, -0.147, -8.088], [-1.273, -0.152, -8.091], [-5.109, -0.029, -7.249], [-2.562, -5.11, -7.262], [-4.942, -2.525, -7.238], [-5.112, -5.09, -7.212], [-2.725, -2.506, -7.2], [-2.556, -0.08, -7.148], [-2.559, -3.807, -6.368], [-2.56, -6.391, -6.348], [-5.096, -3.802, -6.335], [-5.103, -1.293, -6.307], [-5.108, -6.401, -6.302], [-2.557, -1.306, -6.256], [-6.394, -6.388, -5.428], [-3.829, -3.83, -5.417], [-3.828, -6.394, -5.421], [-1.275, -3.806, -5.441], [-3.842, -1.281, -5.378], [-1.265, -1.299, -5.399], [-6.389, -5.101, -4.537], [-3.828, -5.109, -4.521], [-3.838, 0.004, -4.508], [-3.833, -2.563, -4.5], [-1.277, -2.561, -4.505], [-1.272, -0.005, -4.51], [-5.112, -5.107, -3.62], [-5.11, -2.562, -3.603], [-2.551, -5.107, -3.618], [-2.555, -2.558, -3.604], [-2.555, 0.002, -3.61], [0.0, 0.002, -3.607], [-5.11, -3.832, -2.71], [-5.11, -1.278, -2.71], [-2.555, -3.832, -2.71], [-2.555, -1.278, -2.71], [-5.11, -6.387, -2.71], [-2.555, -6.387, -2.71], [-3.832, -6.387, -1.807], [-3.832, -3.832, -1.807], [-6.387, -6.387, -1.807], [-1.278, -3.832, -1.807], [-1.278, -1.278, -1.807], [-3.832, -1.278, -1.807], [-3.832, -5.11, -0.903], [-3.832, -2.555, -0.903], [-6.387, -5.11, -0.903], [-1.278, -2.555, -0.903], [-1.278, 0.0, -0.903], [-3.832, 0.0, -0.903], [0.0, 0.0, 0.0], [-2.555, -5.11, 0.0], [-2.555, 0.0, 0.0], [-5.11, -5.11, 0.0], [-5.11, -2.555, 0.0], [-2.555, -2.555, 0.0], [-2.555, -6.387, 0.903], [-2.555, -3.832, 0.903], [-5.11, -6.387, 0.903], [-5.11, -3.832, 0.903], [-5.11, -1.278, 0.903], [-2.555, -1.278, 0.903], [-3.832, -1.278, 1.807], [-6.387, -6.387, 1.807], [-1.278, -1.278, 1.807], [-3.832, -6.387, 1.807], [-3.832, -3.832, 1.807], [-1.278, -3.832, 1.807], [-3.832, 0.0, 2.71], [-6.387, -5.11, 2.71], [-1.278, 0.0, 2.71], [-3.832, -5.11, 2.71], [-3.832, -2.555, 2.71], [-1.278, -2.555, 2.71], [-2.555, -2.554, 3.613], [-2.555, 0.001, 3.61], [-5.11, -2.552, 3.616], [-0.0, 0.003, 3.612], [-2.556, -5.11, 3.612], [-5.11, -5.115, 3.612], [-5.112, -6.391, 4.512], [-2.551, -6.391, 4.511], [-5.113, -3.832, 4.513], [-2.556, -3.831, 4.514], [-2.558, -1.274, 4.511], [-5.113, -1.271, 4.516], [-6.386, -6.397, 5.416], [-3.832, -6.394, 5.408], [-3.833, -3.823, 5.413], [-1.281, -3.823, 5.418], [-3.832, -1.275, 5.422], [-1.284, -1.276, 5.419], [-6.39, -5.127, 6.301], [-3.822, -5.116, 6.296], [-3.844, -7.665, 6.324], [-3.833, -2.548, 6.325], [-6.385, -7.656, 6.329], [-1.289, -2.54, 6.326], [-5.098, -5.123, 7.182], [-2.552, -5.143, 7.21], [-2.564, -7.656, 7.226], [-2.566, -2.542, 7.233], [-5.118, -2.546, 7.244], [-5.109, -7.646, 7.263], [-5.123, -3.869, 8.034], [-2.495, -3.822, 8.117], [-5.118, -1.243, 8.101], [-2.553, -6.37, 8.166], [-5.088, -6.392, 8.178], [-2.634, -1.281, 8.19], [-6.318, -4.008, 8.851], [-3.944, -1.186, 8.984], [-3.816, -4.948, 9.473], [-6.361, -6.347, 9.629], [-1.232, -0.123, 9.62], [-2.49, -2.541, 9.861], [-4.634, -2.575, 10.34], [-6.221, -4.274, 10.884], [-3.735, -0.662, 11.363], [-1.115, -2.099, 11.727], [-2.454, -5.995, 11.818], [-4.959, -5.988, 11.829], [-3.649, -3.551, 12.169], [-1.16, -0.036, 12.779], [-6.21, -4.169, 13.693], [-4.958, -1.761, 13.89], [-2.405, -1.744, 13.896], [-3.678, -5.612, 13.929], [-6.259, -7.021, 14.12], [-3.673, -3.498, 14.992], [-1.138, -0.028, 15.715], [-2.4, -5.227, 15.993], [-4.972, -5.241, 15.995], [-3.68, -1.399, 16.033], [-1.119, -2.815, 16.341], [-6.241, -6.91, 17.043], [-3.666, -3.462, 17.883]]}}], "notes_on_the_results": {"notes": ["the search could add or remove atoms at the chemical potentials given, as if from a reservoir, and the interface energy includes what that gained; had the two crystals been their only source, with pure elements left over, the same cells would give 3.59 J/m², or less if those elements reacted in turn"]}, "run_times": ["structure search with the learned potential PET-MAD, 2 runs (103 to 149 atoms): 541 to 714 s each on 16 vCPUs (Intel Xeon).", "r²SCAN relaxation in our DFT code, 2 runs (103 to 149 atoms): 311 to 391 s each on 16 vCPUs (AMD EPYC).", "r²SCAN single point in our DFT code (103 atoms): 375 s on 16 vCPUs (AMD EPYC).", "r²SCAN single point in our DFT code (149 atoms): 103 s on 16 vCPUs (AMD EPYC)."]}